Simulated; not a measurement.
{"property": "core-level binding energies and their shifts (XPS)", "surface": "bare Cu(100)", "species": "F (fluorine atom), adsorbed whole. It is bonded to 2 Cu of the surface.", "structure_from": "r²SCAN+rVV10 in our DFT code relaxed it, after a search with a learned potential. It's the lowest structure found in which the adsorbate stays whole, and its reactions, which may lead lower, weren't searched for. In that functional it lies at -4.21 eV from the clean slab and the free adsorbate.", "series": ["Core levels after adsorption of single atoms on bare Cu(100), changing the element", "Core levels after adsorption of the radicals CH3, NH2, OH and F on bare Cu(100), changing the element", "Core levels after adsorption of F on bare Cu, changing the face"], "slab": "The slab was cut from the bulk crystal, with 4 atomic layers. The lowest 2 are held at the bulk's places. Here its cell has 64 Cu and F in all, on 1.01 nm², which makes 0.99 of the added species per nm².", "definition": "A binding energy is the energy that takes one electron out of that atom's core shell, with the other electrons relaxed and the nuclei held, as in the main line of an X-ray photoelectron spectrum (XPS). It counts from the Fermi level. For a shift from a gas, the clean face's work function is added. A shift is this line less the other, so that a positive one is a higher binding energy. Its initial-state part is the change in the depth of the shell's Kohn–Sham level without a hole, and its final-state part is the rest, which is negative where the hole is better screened. Satellites, multiplets and vibrations are left out.", "method": "Plane-wave PAW DFT in VASP 6.6.1, in r²SCAN, RPBE and PBEsol, all on that one structure, with a cutoff of 450 eV, real-space projectors, Gaussian smearing of 0.15 eV, a shifted 4×4 mesh, and the Coulomb kernel cut off across the vacuum. The PAW files are Cu and F. Each energy is the difference of two self-consistent total energies, with and without the hole (ΔSCF). The hole is spherical and has no spin, and the rest of the core is frozen. The runs have no spin. The electron goes to the Fermi level. Our own classical correction, for a charge and its mirror image with the calculated dipole, takes out the repulsion of the hole's periodic images. Charges are Bader's, from critic2, and count the hole's own. They're only a rough guide to a shift, since a hole makes its atom's basin swell, and the border between two atoms of one element moves easily. So a species' gain of Bader electrons overstates what the hole draws from the slab, most of all where its atom is bonded to the surface. A bond here is a distance within about 0.4 Å of the sum of two covalent radii.", "scale": "The calculation gives only differences, so each functional is made to match one measured line of each element, which no shift depends on: F 1s at 694.31 eV in HF gas (as given by Beach, 1985); Cu 2p3/2 at 932.7 eV from the Fermi level in copper (as given by the X-Ray Data Booklet).", "known_errors": "Our lab check was on faces of metals, clean and with atoms or small molecules. r²SCAN missed 19 measured shifts of the substrate's own top atoms by 0.07 eV on average, or 20% of their mean size (RPBE by 0.06 eV and PBEsol by 0.06 eV), and by 0.1 at most, and had the right sign in 15 of the 15 of 0.2 eV or more. It missed 34 binding energies by 0.20 eV on average, or 0.05% (RPBE by 0.26 eV and PBEsol by 0.27 eV), and by 0.7 at most. In a change of those from one species or surface to another it missed by 0.29 eV, or 23% of the changes' mean size. That met our own marks. It had no case like this one, with such a species on this sort of substrate, so these values' errors may be larger. On the molecules by which we chose the PAW files, r²SCAN's shifts differed on average from those of all-electron PySCF, whose whole core relaxes, by 0.03 eV for F (3%; 8 molecules; 0.01 eV in the final-state part alone) and 0.09 eV for Cu (16%; 3 molecules; 0.10 eV in the final-state part alone). In tests on Al, Cu or Ru, a line moved by 0.02 eV on average and 0.07 at most with the holes twice as far apart, at the same coverage (6 holes, in PBEsol); by 0.01 eV on average and 0.02 at most with a finer k-mesh (6 holes, in PBEsol); by 0.04 eV on average and 0.14 at most with a cutoff of 600 eV and exact projectors (6 holes, in r²SCAN). At the top of a tall species the holes' distance moved one by 0.11 eV. No thicker slab of a metal was tested. No shift of a surface species from a free molecule was checked against measurements, and such a one also has the error of the face's vacuum level. The lines are for this coverage, and include the field of the species in the other cells. In three PBEsol tests outside metals, a quarter of the coverage moved a line by 0.14 to 0.37 eV, or 14 to 27% of the species' change to the vacuum level. A line also depends on its structure: bonds 0.02 Å shorter moved one molecule's Hf 4f by 0.22 eV.", "substrate": {"about": "Its own lines are of a hole in a supercell of 64 atoms of the bulk crystal, at the slab's calculated lattice. The scales' crystals have lattices of their own, so even a pure metal's line can differ a little from the one that sets its scale.", "binding_energy_eV": {"Cu 2p3/2": {"r²SCAN": 932.8, "RPBE": 932.81, "PBEsol": 932.81}}, "clean_face's_work_function_eV": {"r²SCAN": 4.59, "RPBE": 4.37, "PBEsol": 4.68}, "work_function_with_the_species_in_r²SCAN_eV": 4.88}, "lines": [{"line": "F 1s", "atom": "F1", "which_is": "F, bonded to 2 Cu of the surface", "atoms_like_it_with_itself": 1, "bond_lengths_ang": {"surface Cu": [1.94, 1.94]}, "height_over_the_clean_face's_outermost_heavy_atom_ang": 1.5, "binding_energy_eV": {"r²SCAN": 682.8, "RPBE": 682.83, "PBEsol": 682.89}, "shifts": [{"from": "free HF's F bonded to H", "eV": {"r²SCAN": -6.92, "RPBE": -7.11, "PBEsol": -6.73}, "initial-state_part_in_r²SCAN_eV": -1.35, "final-state_part_in_r²SCAN_eV": -5.57}], "in_r²SCAN": {"bader_charge_without_and_with_the_hole_e": [-0.71, -0.05], "species'_gain_of_bader_electrons_with_the_hole": 0.34, "correction_for_the_hole's_images_already_included_eV": -0.01}}, {"line": "Cu 2p3/2", "atom": "Cu2", "which_is": "surface Cu bonded to 8 Cu, and to F of the species", "atoms_like_it_with_itself": 2, "bond_lengths_ang": {"Cu": "2.47 to 2.67", "species F": [1.94]}, "height_over_the_clean_face's_outermost_heavy_atom_ang": 0.1, "binding_energy_eV": {"r²SCAN": 932.17, "RPBE": 932.17, "PBEsol": 932.17}, "shifts": [{"from": "the substrate's own line", "eV": {"r²SCAN": -0.64, "RPBE": -0.64, "PBEsol": -0.64}, "initial-state_part_in_r²SCAN_eV": -0.71, "final-state_part_in_r²SCAN_eV": 0.07}], "in_r²SCAN": {"bader_charge_without_and_with_the_hole_e": [0.25, 0.73], "correction_for_the_hole's_images_already_included_eV": 0.0}}], "agreement_of_the_functionals": {"shifts_whose_sign_they_agree_on": 2, "shifts_whose_sign_they_disagree_on": 0, "their_mean_span": "0.19 eV, or 5% of the shifts' mean size"}, "clean_face's_top_atoms'_binding_energies_in_r²SCAN_eV": ["Cu bonded to 8 Cu, 0.0 Å deep: 932.43", "Cu bonded to 12 Cu, 1.7 Å deep: 932.76"], "structure": {"about": "In Å, with z along the outward normal. The atoms with lines are numbered, and the rest of the species and the slab's nearest atoms follow.", "cell_ang": [[10.07, 0.0, 0.0], [0.0, 10.07, 0.0], [0.0, 0.0, 17.0]], "atoms": ["F1 0.00 0.00 0.00", "Cu2 1.33 0.00 -1.41", "Cu -1.34 0.00 -1.41", "Cu 3.80 0.00 -1.53", "Cu 2.50 -1.25 -3.23", "Cu 2.50 1.25 -3.23", "Cu 1.27 -2.56 -1.53", "Cu 1.27 2.56 -1.53", "Cu 0.00 -1.24 -3.23", "Cu 0.00 1.25 -3.23", "Cu -1.27 -2.56 -1.53", "Cu -1.27 2.56 -1.53", "Cu 3.78 -2.52 -1.52", "Cu 3.78 2.51 -1.52"]}, "run_times": ["the ground state of a slab in VASP, in PBEsol and then RPBE and then r²SCAN (65 atoms): 1,110 s on 16 vCPUs (AMD EPYC).", "a core hole of a slab in VASP, in PBEsol and then RPBE and then r²SCAN, 2 runs (65 atoms): 1,547 to 1,598 s each on 16 vCPUs (AMD EPYC)."]}